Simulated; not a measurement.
{"formula": "AgGa2AsSe2", "space_group": "I-4m2", "property": "Seebeck coefficient against doping and temperature", "of": {"carriers": "electrons"}, "method": {"name": "Boltzmann equation at a constant relaxation time, on HSE06's bands with spin–orbit coupling, as our own script fitted them to its levels and r²SCAN's", "program": "The DFT code and BoltzTraP2 26.3.1", "known_error": "In our tests on 16 doped crystals with gaps under 1 eV in r²SCAN, it missed 66 measured coefficients by 20 μV/K in the median, and nine in ten by under 70. Our checks add no k-points between the lines that a note describes, so a value can occasionally be off by several times what they show, above all where many bands cross near an edge, as in a supercell."}, "notes": ["Each mass is that of one parabolic band with as many electrons and the same conductivity or Seebeck coefficient. Those are of the electrons alone, and count the undoped crystal's own among them.", "The values without an axis are for grains of all orientations side by side.", "While one sign of carrier conducts, the coefficient depends on how the relaxation time changes with energy, and not on its length. The second set of values has scattering in proportion to the density of states, which in doped crystals missed measurements by more, nearly always falling short, and sometimes had the wrong sign.", "Doping only moves the Fermi level in the static crystal's bands, which is crude at 10²¹ per cm³. Phonon drag and polarons are left out, and whether the crystal can be so doped or so heated isn't calculated.", "The remaining notes are on the crystal's structure and ground state.", "r²SCAN+rVV10 puts Cu's and Ag's filled d levels too high, so such a compound's gap is typically 0.6 to 1.1 eV too narrow, and can close."], "caution": "Some of these results are doubtful; see the notes after them.", "values": {"net_doping_per_cm3": [1e+18, 1e+19, 1e+20, 1e+21], "seebeck_coefficient_microvolt_per_K": {"300 K": [-206, -69, null, null], "600 K": [-297, -128, null, null], "900 K": [-353, -176, -74, null]}, "seebeck_coefficient_with_scattering_by_density_of_states_microvolt_per_K": {"300 K": [-157, -34, null, null], "600 K": [-237, -74, null, null], "900 K": [-288, -110, -3, null]}, "seebeck_coefficient_by_axis_microvolt_per_K": {"a": {"300 K": [-205, -69, null, null], "600 K": [-296, -128, null, null], "900 K": [-352, -176, -76, null]}, "c": {"300 K": [-206, -69, null, null], "600 K": [-297, -128, null, null], "900 K": [-353, -176, -70, null]}}, "conductivity_over_relaxation_time_1e18_per_ohm_m_s": {"300 K": [0.26, 2.2, null, null], "600 K": [0.23, 2.1, null, null], "900 K": [0.21, 1.9, 12, null]}, "conductivity_over_relaxation_time_by_axis_1e18_per_ohm_m_s": {"a": {"300 K": [0.29, 2.4, null, null], "600 K": [0.26, 2.3, null, null], "900 K": [0.23, 2.1, 14, null]}, "c": {"300 K": [0.2, 1.7, null, null], "600 K": [0.18, 1.6, null, null], "900 K": [0.16, 1.5, 9.5, null]}}, "undoped_seebeck_coefficient_microvolt_per_K": {"600 K": -523, "900 K": -355}, "undoped_seebeck_coefficient_with_scattering_by_density_of_states_microvolt_per_K": {"600 K": -714, "900 K": -469}, "undoped_seebeck_coefficient_by_axis_microvolt_per_K": {"a": {"600 K": -525, "900 K": -350}, "c": {"600 K": -517, "900 K": -372}}, "undoped_conductivity_over_relaxation_time_1e18_per_ohm_m_s": {"600 K": 0.00083, "900 K": 0.027}, "undoped_conductivity_over_relaxation_time_by_axis_1e18_per_ohm_m_s": {"a": {"600 K": 0.00092, "900 K": 0.03}, "c": {"600 K": 0.00065, "900 K": 0.021}}, "undoped_carriers_of_each_sign_per_cm3": {"600 K": 3000000000000000.0, "900 K": 1.1e+17}, "fermi_level_above_the_conduction_band_bottom_eV": {"300 K": [0.02, 0.15, null, null], "600 K": [-0.04, 0.13, null, null], "900 K": [-0.12, 0.09, 0.48, null]}, "conductivity_mass_in_electron_masses": {"300 K": [0.11, 0.13, null, null], "600 K": [0.12, 0.14, null, null], "900 K": [0.14, 0.15, 0.23, null]}, "seebeck_mass_in_electron_masses": {"300 K": [0.1, 0.11, null, null], "600 K": [0.11, 0.11, null, null], "900 K": [0.11, 0.12, 0.18, null]}, "highest_power_factor_over_relaxation_time_1e10_W_per_m_K2_s": {"300 K": 1.2, "600 K": 3.4, "900 K": 7.2}, "doping_at_that_power_factor_per_cm3": {"300 K": 3e+18, "600 K": 9e+18, "900 K": 1e+20}, "seebeck_coefficient_at_that_power_factor_microvolt_per_K": {"300 K": -138, "600 K": -135, "900 K": -74}, "with_a_coefficient_of_at_least_100_microvolt_per_K": {"highest_power_factor_over_relaxation_time_1e10_W_per_m_K2_s": {"900 K": 6.2}, "doping_at_that_power_factor_per_cm3": {"900 K": 2e+19}, "seebeck_coefficient_at_that_power_factor_microvolt_per_K": {"900 K": -125}}, "gap_of_these_bands_eV": 0.84}, "structure": {"cell": {"a": 3.963, "c": 18.236}, "sites": [["Ag", "2a", 0, 0, 0], ["Ga", "4e", 0, 0, 0.3273], ["As", "2c", 0, 0.5, 0.25], ["Se", "4f", 0, 0.5, 0.5946]], "relaxed_in": "r²SCAN+rVV10", "starting_structure": "a calculated one, made by putting other elements into a structure from the Materials Project or the Crystallography Open Database and relaxing it with the learned potential PET-OMat"}, "ground_state": {"method": "r²SCAN+rVV10", "program": "dft", "energy_above_hull_meV_per_atom": 24, "magnetic_order": "none"}, "notes_on_the_results": {"notes": ["The bands are r²SCAN's, corrected by a fit to HSE06's own levels at 52 k-points. Near the edges the fit misses a point that is left out of it by about 3 meV, on average.", "The bands have a gap of 0.84 eV, against a gap of 0.33 eV in r²SCAN with spin–orbit coupling. HSE06 was made self-consistent on a thin k-mesh, which can widen a narrow gap by about 0.05 eV.", "Within 0.3 eV of their bottom, the conduction bands have minima at Γ (one valley).", "The sums count the calculated bands' states within 1.2 eV of the band edges, with BoltzTraP2's limit on the Fermi function's argument (fd._FD_XMAX) set to 60. For the second set, our script finds the mean squared velocity at each energy in bins of 0.005 meV, on up to eight randomly shifted k-meshes.", "BoltzTraP2 interpolated the bands from 629 k-points that symmetry leaves distinct, and misses further points near the edges by about 1 meV. The crystal's lattice planes lie up to 9.1 Å apart, so each k-point near a band edge was put on a line of 16 across the zone, at right angles to those planes. As a check, the sums were repeated with lines of half as many, and with a Fourier series that is smoother from one line to the next, each time with other random shifts. That changes the given tables of Seebeck coefficients and conductivities by 1% or less, with a coefficient's size taken as at least 86 μV/K and at most 500.", "The undoped values hang on the gap, and the coefficient above all on the assumption that electrons and holes have the same relaxation time. At 600 K they hold only for a perfect crystal, since a real one's defects can outnumber so few carriers. At 300 K so few carriers cross the gap that they aren't given.", "A null Seebeck coefficient at one doping is where the Fermi level would lie over 0.5 eV beyond the gap, which wasn't calculated.", "The highest power factor is sought among the dopings of 10¹⁷ to 10²¹ per cm³ that give the coefficient the carriers' own sign, and leave the Fermi level within 0.5 eV of the gap. At 900 K it is still rising at one of those limits. At 900 K its coefficient is under 100 μV/K in size, so the carriers' own conduction of heat would leave a poor thermoelectric."]}, "run_times": {"this_property": ["r²SCAN single point, 2 runs (6 atoms): 11 s (256 k-points) and 16 s (64 k-points) on 4 vCPUs.", "r²SCAN single point with band energies, 3 runs (6 atoms, 243 k-points): from 9 s (bands at 3 k-points) to 15 s (bands at 87 k-points) on 4 vCPUs (Intel Xeon 6975P-C), summing to 33 s.", "r²SCAN+SOC single point with band energies, 8 runs (6 atoms, 128 k-points): from 10 s (bands at 27 k-points) to 55 s (bands at 119 k-points) on 16 vCPUs, summing to 4.3 min.", "r²SCAN+SOC single point with band energies, 3 runs (6 atoms, 128 k-points): from 24 s (bands at 4 k-points) to 29 s (bands at 6 k-points) on 4 vCPUs (AMD EPYC), summing to 81 s.", "Gaussian-process model of a hybrid's correction to the bands, 3 runs: 2 s each on 4 vCPUs (AMD EPYC), summing to 6 s.", "HSE06+SOC single point with band energies, 2 runs (6 atoms, 25 k-points, light settings): 78 s (bands at 20 k-points) and 2.9 min (bands at 26 k-points) on 16 vCPUs (AMD EPYC).", "BoltzTraP2, band interpolation and Boltzmann transport, 3 runs (6 atoms, 8 bands): from 18 s to 34 s (both of those: 629 irreducible k-points) on 4 vCPUs (AMD EPYC), summing to 81 s.", "BoltzTraP2, band interpolation and search for valleys (6 atoms, 8 bands, 156 irreducible k-points): 13 s on 4 vCPUs (AMD EPYC).", "Together these used 2.5 vCPU-hours."]}}